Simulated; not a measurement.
{"formula": "RbLiBaF4", "space_group": "Cmcm", "property": "relaxed structure and formation energy", "method": {"name": "r²SCAN", "program": "dft", "known_error": "On oxides and halides in our tests, it missed measured formation enthalpies by 0.07 eV per atom and volumes by 1% on average. Its competing phases and elements may have used any of our builds. Put on one zero, their energies agreed within 0.13 meV per atom in nine of ten, but about one magnetic run in fifty ended in another state."}, "notes": ["A learned potential took the relaxation's first steps, and DFT finished it. No distortion of lower symmetry was looked for, except any that an order of spins or orbitals brings, so the crystal may be unstable against one.", "The hull is built from a list of measured and predicted phases of these elements, in the same method. Most of those were relaxed by a learned potential and then loosely by DFT, which in a few left the potential's cell as it was.", "A label such as F1 counts that element's sites, in the structure's order.", "The formation energy is relative to bcc Rb, bcc Li, bcc Ba and F₂ molecules.", "Our list of phases has no other structure of this formula, so none was compared.", "The gap of a halide in r²SCAN is typically 25 to 35% too narrow, by our tests."], "structure": {"cell": {"a": 5.595, "b": 14.134, "c": 5.564}, "sites": [["Rb", "4c", 0, 0.1042, 0.25], ["Li", "4c", 0, 0.7651, 0.25], ["Ba", "4c", 0, 0.3783, 0.25], ["F", "4c", 0, 0.5659, 0.25], ["F", "4c", 0, 0.904, 0.25], ["F", "8d", 0.25, 0.25, 0]], "relaxed_in": "r²SCAN", "before_relaxation": {"source": "a calculated one from the Alexandria database", "space_group": "Cmcm", "cell": {"a": 5.685, "b": 14.46, "c": 5.619}, "sites": [["Rb", "4c", 0, 0.1033, 0.25], ["Li", "4c", 0, 0.7672, 0.25], ["Ba", "4c", 0, 0.3797, 0.25], ["F", "4c", 0, 0.5638, 0.25], ["F", "4c", 0, 0.9051, 0.25], ["F", "8d", 0.25, 0.25, 0]]}}, "values": {"formation_energy_eV_per_atom": -3.51, "energy_above_hull_meV_per_atom": 22, "cohesive_energy_eV_per_atom": 4.63, "band_gap_eV": 7.54, "gap_is_direct": true, "least_direct_gap_eV": 7.54, "density_g_per_cm3": 4.62, "volume_Å3_per_atom": 15.71, "magnetic_order": "none", "dimensions_of_bonding": 3, "is_polar": false, "nearest_neighbours_Å": {"Li–F": 1.96, "Ba–F": 2.65, "Rb–F": 2.78}, "neighbours": {"Rb": "9 F (2 at 2.78, 1 at 2.83 and 6 at 2.85 Å)", "Li": "5 F (1 at 1.96 and 4 at 1.98 Å) [LiF₅ square pyramid]", "Ba": "9 F at 2.65 to 2.89 Å", "F1": "3 Ba (1 at 2.65 and 2 at 2.89 Å) and 2 Rb at 2.85 Å", "F2": "1 Li at 1.96 Å, 3 Rb (2 at 2.78 and 1 at 2.83 Å) and 2 Ba at 2.82 Å", "F3": "2 Li at 1.98 Å (180° apart), 2 Ba at 2.68 Å and 2 Rb at 2.85 Å"}, "shortest_distances_of_other_pairs_Å": {"Li–Ba": 3.22, "Rb–Li": 3.34, "Rb–Ba": 3.87, "Li–Li": 3.97}, "lowest_mixture_of_other_formulas": [{"formula": "LiBaF3", "space_group": "Pm-3m", "share_of_atoms": 0.714, "formation_energy_eV_per_atom": -3.796, "structure_is_from": "the Materials Project"}, {"formula": "RbF", "space_group": "Fm-3m", "share_of_atoms": 0.286, "formation_energy_eV_per_atom": -2.87, "structure_is_from": "the Materials Project"}], "energy_above_that_mixture_meV_per_atom": 22}, "notes_on_the_results": {"notes": ["Through its 5 F, Li shares faces with 2 Ba, edges with 2 Ba, and corners with 4 Li (Li–F–Li 180°). Through its 9 F, Ba shares faces with 2 Li, edges with 2 Li and 2 Ba, and corners with 8 Ba. That count leaves out Rb.", "No moments survive from a start with parallel spins.", "The band gap is direct, at Γ. The valence bands are as high at the zone-boundary point k = (0, 1, 0), to within 0.01 eV. Here k is in the reciprocal axes of the conventional cell."]}, "run_times": {"relaxation_and_ground_state": ["The learned potential PET-MAD, first guess at the structure, which DFT may not use (14 atoms): 17 s on 4 vCPUs (AMD EPYC).", "r²SCAN single point, 2 runs (14 atoms): 26 s (48 k-points, spin-polarised) and 26 s (200 k-points) on 4 vCPUs (Intel Xeon).", "r²SCAN relaxation (14 atoms, 48 k-points, 5 steps): 17 s on 4 vCPUs (Intel Xeon).", "r²SCAN single point with band energies, 2 runs (14 atoms, 48 k-points): 10 s (bands at 8 k-points) and 20 s (bands at 58 k-points) on 4 vCPUs (Intel Xeon).", "Together these used 7.7 vCPU-minutes."]}}